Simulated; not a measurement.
{"formula": "YbIn3", "space_group": "Pm-3m", "property": "orbital make-up of the electronic states", "method": {"name": "r²SCAN, with Löwdin's projections of the states", "program": "our DFT code", "known_error": "In our tests on 61 crystals, our DFT code and VASP agreed within 0.05 eV on a centre and 1 point on a share nine times in ten, but another choice of orbitals often changes a share by 10 to 60% of itself, and typically moves a centre by 0.1 eV, or by 0.3 for an early metal's d and 0.7 for a metal's p."}, "notes": ["Our DFT code projects the states on free atoms' orbitals, made orthogonal by Löwdin's method, and our own script averages over energy, so counts and shares are approximate.", "A shell's centre is the mean energy of the middle 80% of its filled states, over all its element's atoms, and its marks are the means around their 10% and 90% points. Its count includes its share of the bonds, so a formally empty shell has one too.", "Energies are from the Fermi level, and states are counted down to −12 eV, or −17 for Yb 5d, In 5s and In 5p. A shell may have gaps between its marks, so its centre is a mean and needn't be a level. Weight in a distant band can pull a mark far out, and the centre too.", "Densities of states are of both spins, and are converged to about 5%, except beside narrow peaks and in dips. Those at the Fermi level are averaged over about 0.1 eV, so beside a steep edge they take in its tail.", "The rest of the states lies in shells that aren't named, such as most elements' outer s, or in no orbital, as between the atoms. Most metals' empty p shells aren't projected on, so their neighbours' counts and shares take in part of that weight.", "The d shell of Yb is wide enough to take in part of the neighbours' states, so its weight in the filled states and at the Fermi level can be too high.", "These states are calculated without spin–orbit coupling, which would split In 5p and Yb 4f.", "The remaining notes are on the crystal's structure and ground state.", "r²SCAN binds trivalent Yb too weakly, by about 0.6 eV for each Yb atom beyond its usual error, and divalent YbCl₂ by 0.4, in our tests against measurement. It also puts Yb's filled 4f levels too high, which narrows the gap of a compound of divalent Yb or closes it."], "caution": "The crystal's structure or ground state is in some doubt; see the notes after the results.", "structure": {"cell": {"a": 4.605}, "sites": [["Yb", "1a", 0, 0, 0], ["In", "3c", 0, 0.5, 0.5]], "relaxed_in": "r²SCAN", "starting_structure": "a measured one from the Crystallography Open Database"}, "values": {"filled_shells": {"Yb 5d": {"electrons_per_atom": 2.2, "centre_eV": -2.95, "lower_mark_eV": -7.2, "upper_mark_eV": -0.4}, "Yb 4f": {"electrons_per_atom": 13.7, "centre_eV": -0.49, "lower_mark_eV": -0.6, "upper_mark_eV": -0.4}, "In 5s": {"electrons_per_atom": 1.0, "centre_eV": -5.4, "lower_mark_eV": -8.5, "upper_mark_eV": -2.0}, "In 5p": {"electrons_per_atom": 1.9, "centre_eV": -2.97, "lower_mark_eV": -7.2, "upper_mark_eV": -0.6}}, "states_at_the_fermi_level_per_eV_per_atom": 0.4, "mean_states_per_eV_per_atom_in_ranges_from_the_fermi_level": {"−1.5 to 0 eV": 2.74, "−0.3 to 0 eV": 0.55, "0 to 0.3 eV": 0.42, "0 to 1.5 eV": 0.46}, "shares_at_the_fermi_level_percent": {"In 5p": 38, "Yb 4f": 27, "Yb 5d": 26, "In 5s": 7, "the rest": 2}, "states_at_the_fermi_level_per_eV_per_atom_of_its_element": {"Yb 5d": 0.41, "Yb 4f": 0.44, "In 5s": 0.038, "In 5p": 0.2}}, "ground_state": {"method": "r²SCAN", "program": "our DFT code", "energy_above_hull_meV_per_atom": 0, "magnetic_order": "none"}, "notes_on_the_results": {"notes": ["Within 1.5 eV of the Fermi level the density of states, per eV and atom and averaged over about 0.1 eV, is highest (15.62) at −0.50 eV. It stays above half of that from −0.58 to −0.38 eV. Within 1.5 eV of the Fermi level it is lowest (0.21) at +0.80 eV.", "The remaining notes are on the crystal's structure and ground state.", "Learned potentials relaxed some other structures of this formula and put them higher, and DFT didn't calculate them, so one may still be lower.", "Spin–orbit coupling takes the ground state's density of states at the Fermi level from 0.40 to 0.54 per eV per atom."]}, "run_times": {"this_property": ["Our DFT code, r²SCAN single point with density of states (4 atoms, 8×8×8 k-mesh, 14×14×14 k-mesh for the density of states): 27 s on 4 vCPUs (Intel Xeon)."]}}